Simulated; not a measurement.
{"formula": "Ag3RuF7", "space_group": "Cm", "property": "electric field gradients and quadrupole couplings", "method": {"name": "r²SCAN", "program": "dft", "known_error": "In our tests on 74 crystals, 83 quadrupole couplings of various elements lay typically 10% from the measured ones, and within 25% four times in five, though small ones can be far off."}, "notes": ["The gradients are for atoms at rest. Vzz is the tensor's principal value of largest size. A coupling is the size of eQVzz/h, for the isotope's tabulated quadrupole moment Q (Stone, IAEA, INDC(NDS)-0833, 2021). A site's number counts its element's sites in the structure's order.", "The remaining notes are on the crystal's structure and ground state.", "r²SCAN puts Cu's and Ag's filled d levels too high, so such a compound's gap is typically 1 to 2 eV too narrow, and can close."], "structure": {"cell": {"a": 7.731, "b": 7.372, "c": 6.245, "beta": 121.63}, "sites": [["Ag", "2a", 0, 0, 0], ["Ag", "4b", 0.002, 0.2347, 0.4359], ["Ru", "2a", 0.4604, 0, 0.923], ["F", "2a", 0.1583, 0, 0.7362], ["F", "2a", 0.3723, 0, 0.1783], ["F", "2a", 0.6384, 0, 0.7887], ["F", "4b", 0.1398, 0.3135, 0.1646], ["F", "4b", 0.3644, 0.2241, 0.7075]], "relaxed_in": "r²SCAN", "starting_structure": "a calculated one from the Alexandria database"}, "values": {"sites": {"Ag1": {"Vzz_1e21_V_per_m2": 7.98, "asymmetry": 0.07}, "Ag2": {"Vzz_1e21_V_per_m2": 8.04, "asymmetry": 0.39}, "Ru": {"Vzz_1e21_V_per_m2": 19.0, "asymmetry": 0.24, "Vzz_axis": "towards a neighbouring F", "isotope": "101Ru", "quadrupole_coupling_size_MHz": 211, "highest_NQR_line_MHz": 62.6}, "F1": {"Vzz_1e21_V_per_m2": 18.2, "asymmetry": 0.1}, "F2": {"Vzz_1e21_V_per_m2": 12.9, "asymmetry": 0.19}, "F3": {"Vzz_1e21_V_per_m2": 14.0, "asymmetry": 0.69}, "F4": {"Vzz_1e21_V_per_m2": 12.7, "asymmetry": 0.7}, "F5": {"Vzz_1e21_V_per_m2": 13.8, "asymmetry": 0.08}}}, "ground_state": {"method": "r²SCAN", "program": "dft", "energy_above_hull_meV_per_atom": 74, "magnetic_order": "none"}, "notes_on_the_results": {"notes": ["By Löwdin's projections, Ru's d orbitals hold 5.99 electrons, and dxy + dx²−y² − (dxz + dyz)/2 − dz² is +0.49, with z along the axis of Vzz. These counts move charge from anions to cations, so they compare only between sites with like neighbours, and to about 0.03 electron. A positive imbalance makes Vzz more positive, but uneven p orbitals, which aren't counted, often outweigh it."]}, "run_times": {"this_property": ["r²SCAN single point with electric field gradients (11 atoms, 294 k-points): 25 s on 4 vCPUs (AMD EPYC).", "r²SCAN single point (11 atoms, 294 k-points): 38 s on 4 vCPUs (AMD EPYC).", "Together these used 4.2 vCPU-minutes."]}}